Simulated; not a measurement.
{"formula": "Sn4P3", "space_group": "R-3m", "property": "surface energy and work function", "of": {"face": "(0 0 0 1)", "termination": "Sn, with P at 1.35 Å beneath it as cut"}, "method": {"name": "r²SCAN on a slab", "program": "dft", "known_error": "In our r²SCAN tests, work functions were 0.2 eV too low on average and up to 0.7 (37 faces of 16 crystals), and five elements' mean surface energies within 21% of measurement; compounds' are untested."}, "notes": ["The surface stress is rough: in our test on one face of a metal, it went from 0.8 to 1.9 N/m with the mesh and the thickness.", "The cut breaks 21.8 Sn–Sn (3.30 Å) bonds per nm², for the two new faces together.", "The slab is bare and stoichiometric. A learned potential (PET-OMat) chose its cut and starting positions, from which r²SCAN relaxed it. A reconstruction may have been missed, and no other thickness was tried.", "The values leave out spin–orbit coupling.", "The remaining notes are on the crystal's structure and ground state.", "r²SCAN puts grey tin, the reference for Sn, about 0.1 eV per atom too far below white tin, the metal (against the real difference in Mehl et al., arXiv:2010.07168). So a metal's formation energy can be about 0.1 eV too high for each Sn atom, as our fit to measured intermetallics also finds, with a wide scatter. That changes its energy above the hull only where elemental Sn is a competing phase."], "caution": "Some of these results are doubtful; see the notes after them.", "structure": {"cell": {"a": 3.987, "c": 35.571}, "sites": [["Sn", "6c", 0, 0, 0.1334], ["Sn", "6c", 0, 0, 0.2898], ["P", "3a", 0, 0, 0], ["P", "6c", 0, 0, 0.4289]], "relaxed_in": "r²SCAN", "starting_structure": "a calculated one from the Materials Project", "slab": {"atoms": 7, "thickness_A": 11.9, "surface_cell": {"a": 3.99, "b": 3.99, "gamma": 120.0}}}, "values": {"surface_energy_J_per_m2": 0.33, "work_function_eV": 4.61, "tensile_surface_stress_averaged_over_directions_N_per_m": 1.5, "outer_atoms_move_out_from_slab_middle_A": {"Sn": 0.08}}, "ground_state": {"method": "r²SCAN", "program": "dft", "energy_above_hull_meV_per_atom": 35, "magnetic_order": "none"}, "notes_on_the_results": {"notes": ["The atoms of so soft a crystal can stay where the learned potential left them, with forces under the limit, so the outer atoms' moves are unsure."]}, "run_times": {"this_property": ["The learned potential PET-OMat, first guess at the structure, which DFT may not use (7 atoms): 16 s on 4 vCPUs (Intel Xeon).", "The learned potential PET-OMat, screening and relaxations of candidate slabs, 3 runs (at most 112 atoms): from 51 s (1 face) to 2.8 min (15 faces) on 16 vCPUs, summing to 4.7 min.", "r²SCAN relaxation in a fixed cell (7 atoms, 100 k-points, cell with vacuum, 5 steps): 17 s on 4 vCPUs (Intel Xeon).", "r²SCAN relaxation in a fixed cell, 3 runs (28 atoms, 30 k-points, cell with vacuum, 6 steps): 38 to 89 s each on 16 vCPUs (AMD EPYC), summing to 3.2 min.", "r²SCAN single point, 4 runs (7 atoms): from 14 s (196 k-points, cell with vacuum) to 47 s (1,330 k-points) on 4 vCPUs, summing to 1.9 min.", "r²SCAN single point, 3 runs (28 atoms, 70 k-points, cell with vacuum): 48 to 93 s each on 16 vCPUs (AMD EPYC), summing to 3.2 min.", "Together these used 3.1 vCPU-hours.", "These runs were for 4 cuts of its faces together."]}}